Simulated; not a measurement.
{"step": "SiH4* + F* → SiH3* + HF*", "face": "PtSi(011)", "about": "Part of a network of reactions for the thermal atomic layer deposition of PtSi on itself. The slab was cut from the crystal at rev-vdW-DF2's lattice (a = 5.657, b = 3.626, c = 5.967 Å), and is 8.2 Å thick, with its lowest 50% of atoms held and Si outermost. In rev-vdW-DF2 it had the lowest surface energy of 37 endings of 9 low-index faces that aren't polar, each in its smallest cell, at chemical potentials midway between those of the film's equilibria with its two neighbouring solids. In rev-vdW-DF2's tests of this slab with Cl, CO and an adatom, a finer k-mesh than the energies' moved an energy of adsorption by up to 0.02 eV (1.4%), and more held layers by 0.11 eV (9.7%), where the percentages are of those energies' mean size.", "method": "Plane-wave PAW DFT in our DFT code. rev-vdW-DF2 made the structures and vibrations, from starts that learned potentials proposed, and r²SCAN+rVV10, optB88-vdW and RPBE are single points on those structures. optB88-vdW is close kin to rev-vdW-DF2, so their agreement shows little, and RPBE has no dispersion, so it binds large fragments too weakly. A star marks what is adsorbed. Each fragment is alone in its cell on a clean face, where a film that grows is crowded and rough. Energies are electronic, with no zero-point energy unless they say so. The slab is Pt48Si48, with its lowest 48 atoms held, in a cell of 1.58 nm² by 25 Å, with a dipole correction. Its k-mesh is 2×2 shifted for structures and 2×2 shifted for energies, which are extrapolated from a Gaussian smearing of 0.2 eV. Each energy had a search for lower electronic states. rev-vdW-DF2's also tested for a magnet, and the other methods have spin only where it found one. Wavenumbers are with the slab held still, so by the reduced mass the stretch of a bond to one of its atoms is too low, by up to about half where that atom is much the lighter. Reactants and products are each at their lowest found, and apart, from runs that aren't among those timed here. For a metal complex that any cycle doses, a whole silane, H2, O2, O3 and N2O, that is only among the forms in which it lands from the gas. Atoms count as bonded within 1.22 times the sum of their covalent radii plus 0.1 Å, and hollows of different stacking aren't told apart.", "search": "The learned potential PET-MAD began 18 scans and 40 guesses with the bonds half made, and refined the lowest, which it also tried at 24 other places. Another learned potential climbed from 32 copies of the lowest tops. DFT tried 2 of the lowest paths, and a lower one may exist. Moves between sites and conformers are taken to be faster than the step. One calculator jumped between all these structures, which is the likely cause of any warning on its trajectory's energy.", "known_errors": ["Against 15 barriers of small molecules on Ru, Rh, Ir and NiAl, derived from measurements (three are those of functionals that match molecular beams, one of them RPBE), the mean absolute error was 0.41 eV (46% of the mean size) in rev-vdW-DF2, 0.50 (55%) in r²SCAN+rVV10, 0.35 (39%) in optB88-vdW and 0.16 (18%) in RPBE. On average rev-vdW-DF2 put the 7 from the gas 0.56 eV (77%) too low, the 5 splittings on the surface 0.29 eV (31%) too low and the 3 recombinations 0.28 eV (22%) too high. In rev-vdW-DF2, 29 differences between them of over 0.2 eV (0.87 on average) were 58% off, and 86% had the right sign. So rev-vdW-DF2 missed our pass mark (0.2 eV and 25%, with differences under 50% off and 85% right in sign). RPBE met it. Trends between faces are barely tested. No measured case had a halogen, a precursor or a large ligand, or was on Mo or a silicide.", "A random 162 steps were searched again on PET-MAD alone, about three times as hard and from another seed. In rev-vdW-DF2 its top was over 0.1 eV lower (about 14% of a typical barrier) in 24, and that much higher in 11. Only 10 of the lower ones were converged saddles that lead to the products, and those were at most 0.5 eV lower.", "As a test of the program alone, VASP made r²SCAN+rVV10 single points on the same structures for 1099 steps of smaller fragments without spin. Its barriers differed from our DFT code's by a mean 0.004 eV (0.6% of their mean size), and by at most 0.03."], "outcome": "The top is a saddle that was converged on DFT's forces, with a negative curvature along its mode. DFT relaxations from its two sides gave the structures before and after it. Those could stop at 0.05 eV/Å, so either may be a shelf and no true minimum.", "top_above_the_reactants_eV": {"rev-vdW-DF2": 1.85, "r²SCAN+rVV10": 1.88, "optB88-vdW": 2.02, "RPBE": 1.96, "range": "0.17 eV, 9% of their mean size (0.17 eV without RPBE)"}, "reaction_energy_eV": {"rev-vdW-DF2": 0.89, "r²SCAN+rVV10": 0.97, "optB88-vdW": 0.98, "RPBE": 0.85, "range": "0.13 eV, 14% of their mean size (0.09 eV without RPBE)", "signs": "agree"}, "rates": {"about": "By transition-state theory, at kT/h over the highest in free energy of the top and the two sides, with no tunnelling, diffusion or count of equivalent paths. Where two fragments meet, a constant is per site, and is to be multiplied by both coverages. The adsorbate's atoms vibrate harmonically on a rigid slab, with imaginary modes and those under 50 cm⁻¹ raised to that, which understates the entropy of what is loosely bound.", "°C": [200, 300, 400], "forward": {"rev-vdW-DF2_zero_point_change_to_the_top_eV": -0.12, "rev-vdW-DF2_prefactor_over_the_top_at_300_°C_per_s": "3.7e+11", "log10_rate_constant_per_s": {"rev-vdW-DF2": [-6.9, -3.6, -1.3], "r²SCAN+rVV10": [-7.1, -3.8, -1.5], "optB88-vdW": [-8.6, -5.1, -2.6], "RPBE": [-8.0, -4.6, -2.1], "range": [1.7, 1.5, 1.3], "range_without_RPBE": [1.7, 1.5, 1.3]}}, "backward": {"rev-vdW-DF2_zero_point_change_to_the_top_eV": -0.15, "rev-vdW-DF2_prefactor_over_the_top_at_300_°C_per_s": "2.3e+11", "log10_rate_constant_per_s": {"rev-vdW-DF2": [2.7, 4.2, 5.3], "r²SCAN+rVV10": [3.3, 4.7, 5.7], "optB88-vdW": [1.9, 3.5, 4.7], "RPBE": [1.2, 2.9, 4.2], "range": [2.1, 1.8, 1.5], "range_without_RPBE": [1.4, 1.2, 1.0]}}}, "in_rev-vdW-DF2": {"apart": {"SiH4*": "no bond to the slab", "F*": "F to 1 Si", "HF*": "no bond to the slab", "SiH3*": "Si to 1 Si"}, "along_the_path": {"before": {"eV_against_the_top_on_the_structures_mesh": -1.84, "parting_Si1–H5_Å": 1.49, "forming_H5–F6_Å": 4.95, "bonded": "F to 1 Si"}, "top": {"eV_against_the_top_on_the_structures_mesh": 0.0, "parting_Si1–H5_Å": 2.0, "forming_H5–F6_Å": 1.25, "bonded": "Si to 1 Si; F to 1 Si"}, "after": {"eV_against_the_top_on_the_structures_mesh": -0.84, "parting_Si1–H5_Å": 3.0, "forming_H5–F6_Å": 0.94, "bonded": "Si to 1 Si"}}, "at_the_top": {"bonds_to_the_slab_Å": {"Si1–Si(s)": [2.44], "F6–Si(s)": [1.81]}, "own_bonds_Å": {"Si1–H2": 1.49, "Si1–H3": 1.5, "Si1–H4": 1.49, "H5–F6": 1.25}, "bader_charge_e": -0.38, "bader_charges_e": {"Si1": 1.92, "H2": -0.62, "H3": -0.6, "H4": -0.62, "H5": 0.33, "F6": -0.78}, "work_function_eV": {"clean": 5.07, "with_it": 4.79}, "largest_move_of_a_slab_atom_Å": 0.18, "wavenumbers_cm-1": "1269i 56 84 109 157 200 264 353 452 505 589 748 826 905 931 2090 2150 2176", "structure_Å": "Si1 0.00 0.00 2.32; H2 -0.07 -1.43 2.73; H3 0.87 0.70 3.34; H4 -1.32 0.69 2.32; H5 1.61 0.83 1.46; F6 2.53 1.68 1.54; Si(s) 0.52 -0.26 -0.05; Si(s) 2.89 2.18 -0.16"}}, "notes": ["SiH4* is taken as it lands from the gas, with no full bond from its Si to the slab. A form with one may be much lower, and may be the one in which it lands on another face."], "run_times": ["a search for a fragment's poses with the learned potential PET-MAD (101 atoms): 230 s on 16 vCPUs (Intel Xeon).", "a search for a step's saddles with the learned potential PET-MAD (102 atoms): 4,887 s on 16 vCPUs (Intel Xeon).", "rev-vdW-DF2 search for a saddle and its ends in our DFT code, with the learned potential PET-MAD choosing the steps, 2 runs (102 atoms): 649 to 887 s each on 16 vCPUs (AMD EPYC, Intel Xeon).", "rev-vdW-DF2 relaxation of a slab in our DFT code (96 atoms): 43 s on 16 vCPUs (AMD EPYC).", "rev-vdW-DF2 single point on a slab in our DFT code, with a search for lower electronic states, 3 runs (96 to 102 atoms): 25 to 303 s each on 16 vCPUs (AMD EPYC).", "r²SCAN+rVV10 single point on a slab in our DFT code, with a search for lower electronic states, 2 runs (96 to 102 atoms): 137 to 173 s each on 16 vCPUs (AMD EPYC).", "optB88-vdW single point on a slab in our DFT code, with a search for lower electronic states, 2 runs (96 to 102 atoms): 41 to 42 s each on 16 vCPUs (AMD EPYC).", "RPBE single point on a slab in our DFT code, with a search for lower electronic states, 2 runs (96 to 102 atoms): 25 to 42 s each on 16 vCPUs (AMD EPYC).", "searches for saddles and their ends with a learned potential, and not DFT (102 atoms): 30 s on one shared H100.", "rev-vdW-DF2 force constants of an adsorbate by finite differences in our DFT code (102 atoms): 597 s on 16 vCPUs (AMD EPYC)."]}